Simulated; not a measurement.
{"formula": "Ta2WGe6", "space_group": "C222", "property": "relaxed structure and formation energy", "method": {"name": "r²SCAN", "program": "dft", "known_error": "On alloys and other crystals with few anions or none in our tests, it missed measured formation enthalpies by 0.05 eV per atom and volumes by 1.5% on average. Its competing phases and elements may have used any of our builds. Put on one zero, their energies agreed within 0.13 meV per atom in nine of ten, but about one magnetic run in fifty ended in another state."}, "notes": ["A learned potential took the relaxation's first steps, and DFT finished it. No distortion of lower symmetry was looked for, except any that an order of spins or orbitals brings, so the crystal may be unstable against one.", "The values with spin–orbit coupling rest on a further run, with no atom moved. All the others leave it out.", "The hull is built from a list of measured and predicted phases of these elements, in the same method. Most of those were relaxed by a learned potential and then loosely by DFT, which in a few left the potential's cell as it was.", "In our tests the cohesive energies of 22 transition metals missed by 0.4 eV per atom on average, and a compound carries its elements' errors in proportion.", "The states at the Fermi level are averaged over about 0.1 eV.", "A label such as Ge1 counts that element's sites, in the structure's order.", "The formation energy is relative to bcc Ta, bcc W and diamond Ge.", "Our list of phases has no other structure of this formula, so none was compared."], "structure": {"cell": {"a": 4.914, "b": 8.587, "c": 6.702}, "sites": [["Ta", "4k", 0.25, 0.25, 0.6645], ["W", "2a", 0, 0, 0], ["Ge", "4g", 0, 0.3346, 0], ["Ge", "8l", 0.2463, 0.4195, 0.3311]], "relaxed_in": "r²SCAN", "before_relaxation": {"source": "a calculated one from the Alexandria database", "space_group": "C222", "cell": {"a": 4.949, "b": 8.643, "c": 6.77}, "sites": [["Ta", "4k", 0.25, 0.25, 0.6646], ["W", "2a", 0, 0, 0], ["Ge", "4g", 0, 0.3341, 0], ["Ge", "8l", 0.2471, 0.4189, 0.331]]}}, "values": {"formation_energy_eV_per_atom": -0.059, "energy_above_hull_meV_per_atom": 90, "cohesive_energy_eV_per_atom": 5.3, "band_gap_eV": 0.0, "states_at_fermi_level_per_eV_per_atom": 0.25, "unenhanced_sommerfeld_coefficient_mJ_per_K2_per_mol_of_atoms": 0.6, "density_g_per_cm3": 11.53, "volume_Å3_per_atom": 15.71, "magnetic_order": "none", "formation_energy_with_spin_orbit_eV_per_atom": -0.05, "band_gap_with_spin_orbit_eV": 0.0, "states_at_fermi_level_with_spin_orbit_per_eV_per_atom": 0.26, "dimensions_of_bonding": 3, "is_polar": false, "nearest_neighbours_Å": {"Ge–Ge": 2.63, "W–Ge": 2.64, "Ta–Ge": 2.66}, "neighbours": {"Ta": "10 Ge at 2.66 to 2.87 Å, 2 Ta at 3.30 Å and 2 W at 3.34 Å", "W": "10 Ge (4 at 2.64, 4 at 2.84 and 2 at 2.87 Å) and 4 Ta at 3.34 Å", "Ge1": "5 Ge (2 at 2.63, 1 at 2.84 and 2 at 2.85 Å), 2 Ta at 2.66 Å and 3 W (2 at 2.84 and 1 at 2.87 Å)", "Ge2": "5 Ge at 2.63 to 2.91 Å, 1 W at 2.64 Å and 4 Ta (1 at 2.67, 2 at 2.84 and 1 at 2.87 Å)"}, "lowest_mixture_of_other_formulas": [{"formula": "Ge", "share_of_atoms": 0.533}, {"formula": "Ta5Ge3", "space_group": "I4/mcm", "share_of_atoms": 0.356, "formation_energy_eV_per_atom": -0.418, "structure_is_from": "our own calculations"}, {"formula": "W", "share_of_atoms": 0.111}], "energy_above_that_mixture_meV_per_atom": 90}, "notes_on_the_results": {"notes": ["No lower state came from starting with parallel or opposed spins.", "Its electrons could fill whole bands, but these overlap the next by at least 0.74 eV."]}, "run_times": {"relaxation_and_ground_state": ["The learned potential PET-MAD, first guess at the structure, which DFT may not use (9 atoms): 15 s on 4 vCPUs (AMD EPYC).", "r²SCAN single point, 8 runs (9 atoms): from 11 s (240 k-points, light settings) to 27 s (600 k-points) on 4 vCPUs (AMD EPYC), summing to 2.1 min.", "r²SCAN single point, 4 runs (18 atoms, spin-polarised, light settings): from 12 s (120 k-points) to 29 s (150 k-points) on 16 vCPUs, summing to 80 s.", "r²SCAN relaxation (9 atoms, 320 k-points, 6 steps): 12 s on 16 vCPUs (AMD EPYC).", "r²SCAN single point with band energies (9 atoms, 320 k-points, bands at 270 k-points): 17 s on 16 vCPUs (AMD EPYC).", "r²SCAN single point with density of states (9 atoms, 180 k-points, 1,440-point k-mesh for the density of states): 10 s on 16 vCPUs (AMD EPYC).", "r²SCAN+SOC single point with density of states (9 atoms, 180 k-points, 1,440-point k-mesh for the density of states): 47 s on 16 vCPUs (AMD EPYC).", "Together these used 54 vCPU-minutes."]}}